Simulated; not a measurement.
{"formula": "BaTe", "space_group": "P6_3/mmc", "property": "point defect", "of": {"defect": "O on Te's site"}, "method": {"name": "HSE06 supercell at one k-point, with the atoms held where r²SCAN+rVV10 left them after a search in PBEsol, and corrected for its size", "program": "VASP 6.6.1, with our DFT code for the band gap and the permittivities, and pydefect 0.10.1 for the correction"}, "notes": ["Charges from +2 to −2 were calculated, in a supercell of 48 atoms whose images lie 9.6 Å apart. There, at one mean-value k-point, away from Γ, VASP relaxed 17 defect structures with PBEsol, and then, with r²SCAN+rVV10, the best at each charge that the defect held. A relaxation stops, often at its first step in the second functional, once it is predicted to gain under 4 meV more in the first or 8 meV in the second, and that gain is counted. One that runs out of steps may have up to 50 meV left. The size correction (after Kumagai and Oba) uses a static permittivity of 9.3 to 13.2 by axis.", "The remaining notes are on the crystal's structure and ground state.", "The gap in r²SCAN+rVV10 is typically 20 to 30% too narrow, by our tests."], "caution": "Some of these results are doubtful; see the notes after them.", "structure": {"cell": {"a": 4.803, "c": 8.586}, "sites": [["Ba", "2c", "1/3", "2/3", 0.25], ["Te", "2a", 0, 0, 0]], "relaxed_in": "r²SCAN+rVV10", "starting_structure": "a calculated one from the Alexandria database"}, "values": {"host_band_gap_eV": 2.01, "stable_charges": [2, 0], "transition_levels": [{"charges": "+2/0", "above_valence_band_eV": 0.27, "below_conduction_band_eV": 1.74}]}, "ground_state": {"method": "r²SCAN+rVV10", "program": "our DFT code", "energy_above_hull_meV_per_atom": 79, "magnetic_order": "none"}, "notes_on_the_results": {"notes": ["VASP then ran HSE06 on three of the defect's structures and on the perfect cell, with the atoms held. Those are the states that were stable in r²SCAN or might become so, and the hybrid hasn't tested any other charge. The valence-band top is the perfect cell's highest level, moved by r²SCAN's step from its k-point to the true top, and the gap of 2.0 eV is HSE06's by our DFT code. These values leave out spin–orbit coupling, which narrows the ground state's gap by 0.09 eV.", "As the Fermi level rises through the gap, the defect's charge goes from +2 to 0. (+2/0) lies 0.27 eV above the valence-band top and 1.74 eV below the conduction-band bottom. It takes more than one electron at once (negative U), and there the charge +1 lies 0.56 eV higher. No negative state was found to be stable in the gap.", "Counting from the valence-band top, the study from r²SCAN+rVV10's energies, in the same gap, has (+2/0) at 0.17 eV.", "At a charge of 0, it has 3 Ba at 2.48 to 2.51 Å, where Te had 6 Ba at 3.51 Å (of which 3 Ba are now 4.72 to 4.78 Å away), and lies 1.6 Å off the site. At a charge of +2, it has 1 Te at 2.11 Å and 3 Ba at 2.70 to 2.74 Å, where Te had 6 Ba at 3.51 Å (of which 3 Ba are now 5.56 Å away), and lies 2.5 Å off the site.", "That near the valence-band top, and at so high a charge, (+2/0) may not lie in the gap at all, given the error of the correction for the cell's size.", "At a charge of +2 it has moved so far that it is really an interstitial beside a vacancy. An electron that might trap itself beside it wasn't sought. Only the nearest neighbours are listed, so longer bonds may be left out.", "The remaining notes are on the crystal's structure and ground state.", "The crystal lies 79 meV per atom above another structure of this formula, a measured one (COD 9008602) in space group Fm-3m."], "on_the_method": {"known_error": "This sort of defect wasn't checked systematically, but donors' levels deeper than 0.1 eV were 0.3 eV from measured ones on average, and anion vacancies' 0.5 eV."}}, "run_times": {"this_property": ["Our DFT code, r²SCAN single point, 2 runs (4 atoms): 4 s (75 k-points) and 5 s (320 k-points) on 4 vCPUs (AMD EPYC).", "Our DFT code, r²SCAN single point with band energies, 3 runs (4 atoms): from 5 s (75 k-points, bands at 19 k-points) to 7 s (144 k-points, bands at 4 k-points) on 4 vCPUs, summing to 19 s.", "Our DFT code, HSE06 single point with band energies (4 atoms, 75 k-points, bands at 1 k-point): 20 s on 16 vCPUs (Intel Xeon).", "Our DFT code, r²SCAN DFPT Γ-point phonons, permittivity and Born charges with their ground state (4 atoms, 144 k-points, 405-point k-mesh for the density and further k-points of its own for the field's response): 99 s on 4 vCPUs (Intel Xeon).", "pydefect, finite-size charge corrections, 19 runs: 2 to 6 s each on 4 vCPUs, summing to 68 s.", "Its runs, timed or not, include those on the perfect crystal, and the semilocal search for the defect's structures."]}}